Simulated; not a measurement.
{"formula": "Ti4Ga2AlGe5", "space_group": "I-4m2", "property": "plasma frequency and Fermi velocity", "method": {"name": "r²SCAN", "program": "The DFT code and BoltzTraP2 26.3.1", "known_error": "In our tests on 28 metals, its plasma frequencies missed the measured ones by 13% in the median and were mostly too high, most of all in the magnets Fe and FeSn, at 1.7 and 2.6 times the measured."}, "notes": ["BoltzTraP2 interpolated the bands from 273 irreducible k-points. The sums over the Fermi surface are at 300 K, without spin–orbit coupling. The plasma frequency is Drude's, unscreened. All electrons are taken to have one mean free path λ, which isn't calculated. Correlations that make electrons heavier are left out."], "structure": {"cell": {"a": 3.702, "c": 27.854}, "sites": [["Ti", "4e", 0, 0, 0.1741], ["Ti", "4f", 0, 0.5, 0.0737], ["Ga", "4e", 0, 0, 0.3374], ["Al", "2c", 0, 0.5, 0.25], ["Ge", "2a", 0, 0, 0], ["Ge", "2b", 0, 0, 0.5], ["Ge", "2d", 0, 0.5, 0.75], ["Ge", "4f", 0, 0.5, 0.6]], "relaxed_in": "r²SCAN", "starting_structure": "a calculated one, made by putting other elements into a structure from the Materials Project or the Crystallography Open Database and relaxing it with the learned potential PET-OMat"}, "values": {"plasma_frequency_eV": 2.9, "rms_fermi_velocity_1e5_m_per_s": 3.28, "resistivity_times_mean_free_path_1e-16_ohm_m2": 21.1, "lowest_plasma_frequency_eV": 1.12, "highest_plasma_frequency_eV": 3.46, "resistivity_times_mean_free_path_along_best_axis_1e-16_ohm_m2": 15.0, "resistivity_times_mean_free_path_along_worst_axis_1e-16_ohm_m2": 119}, "ground_state": {"method": "r²SCAN", "program": "dft", "energy_above_hull_meV_per_atom": 26, "magnetic_order": "none"}, "notes_on_the_results": {"notes": ["The plasma frequency is 3.46 eV in the ab plane and 1.12 along c, with a root mean square of 2.90. On their own k-mesh, these sums have 0.47 states per eV and atom at the Fermi level.", "The resistivity times λ is 15.0 × 10⁻¹⁶ Ω m² in the ab plane and 119 along c, with a harmonic mean of 21.1."]}, "run_times": {"this_property": ["r²SCAN single point with band energies (12 atoms, 256 k-points, bands at 51 k-points): 21 s on 4 vCPUs (AMD EPYC).", "r²SCAN single point with band energies, 4 runs (12 atoms, 256 k-points): from 18 s (bands at 132 k-points) to 37 s (bands at 320 k-points) on 16 vCPUs (AMD EPYC), summing to 1.9 min.", "BoltzTraP2, band interpolation and Boltzmann transport, 3 runs (12 atoms, 6 bands): from 3 s (51 irreducible k-points) to 4 s (273 irreducible k-points) on 4 vCPUs (AMD EPYC), summing to 11 s.", "Together these used 33 vCPU-minutes."]}}